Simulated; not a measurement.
{"formula": "Re2O7", "space_group": "P2_12_12_1", "property": "relaxed structure and ground state", "method": {"name": "r²SCANh", "program": "dft", "in_general": "The crystal is relaxed with density functional theory in a plane-wave PAW code, using r²SCANh, a hybrid of r²SCAN with a tenth of exact exchange, with spin. DFT starts from a learned potential's guess (PET-MAD or PET-OMat) where that lies near the starting structure, and from the starting structure too where the guess goes far. A few collinear magnetic orders are tried wherever a moment survives, and the relaxation keeps the starting symmetry unless such an order lowers it. All this is at 0 K, for perfectly ordered crystals, without zero-point energy, spin–orbit coupling, a Hubbard U or long-range dispersion forces. Here r²SCAN relaxes each crystal first and searches its magnetic orders. r²SCANh then relaxes it again on a coarser k-mesh, and its energy is corrected to the usual mesh by the change that r²SCAN shows between the two. That leaves an error of about 2 meV per atom in an insulator, and up to 20 in a metal. Where both functionals give a crystal no moments and a gap of over 0.15 eV, and r²SCAN shows that the coarser mesh displaces its structure, that is corrected in the same way."}, "values": {"volume_Å3_per_atom": 14.67, "density_g_per_cm3": 6.09, "formation_energy_eV_per_atom": -1.581, "band_gap_eV": 4.1, "least_direct_gap_eV": 4.1, "magnetic_order": "none"}, "structure": {"cell": {"a": 5.464, "b": 12.574, "c": 15.379}, "sites": [["Re", "4a", 0.0627, 0.2338, 0.1379], ["Re", "4a", 0.0636, 0.4719, 0.8661], ["Re", "4a", 0.1749, 0.0245, 0.8589], ["Re", "4a", 0.1865, 0.7828, 0.1374], ["O", "4a", 0.0028, 0.2593, 0.2721], ["O", "4a", 0.0081, 0.5007, 0.7335], ["O", "4a", 0.0119, 0.2123, 0.0317], ["O", "4a", 0.0056, 0.4435, 0.971], ["O", "4a", 0.0485, 0.7442, 0.0448], ["O", "4a", 0.0289, 0.9897, 0.951], ["O", "4a", 0.0564, 0.2892, 0.6506], ["O", "4a", 0.0702, 0.0497, 0.3495], ["O", "4a", 0.2247, 0.0819, 0.6328], ["O", "4a", 0.2302, 0.8412, 0.3607], ["O", "4a", 0.2397, 0.4251, 0.3727], ["O", "4a", 0.2428, 0.633, 0.3359], ["O", "4a", 0.244, 0.8726, 0.665], ["O", "4a", 0.2579, 0.3377, 0.1372]], "relaxed_in": "r²SCANh", "starting_structure": "a measured one from the Crystallography Open Database", "before_relaxation": {"space_group": "P2_12_12_1", "cell": {"a": 5.448, "b": 12.508, "c": 15.196}, "sites": [["Re", "4a", 0.0629, 0.2326, 0.1363], ["Re", "4a", 0.0656, 0.4749, 0.8697], ["Re", "4a", 0.1745, 0.0262, 0.8573], ["Re", "4a", 0.192, 0.7803, 0.1365], ["O", "4a", 0.011, 0.2522, 0.2725], ["O", "4a", 0.013, 0.5006, 0.7349], ["O", "4a", 0.017, 0.2157, 0.0273], ["O", "4a", 0.019, 0.4482, 0.9747], ["O", "4a", 0.033, 0.7372, 0.0437], ["O", "4a", 0.037, 0.9853, 0.9504], ["O", "4a", 0.042, 0.2904, 0.65], ["O", "4a", 0.079, 0.052, 0.3421], ["O", "4a", 0.217, 0.0837, 0.6313], ["O", "4a", 0.231, 0.8386, 0.3622], ["O", "4a", 0.234, 0.4191, 0.3822], ["O", "4a", 0.238, 0.6261, 0.3375], ["O", "4a", 0.245, 0.8753, 0.6628], ["O", "4a", 0.25, 0.3394, 0.1359]]}}, "measured": ["Measured at an unlisted temperature: a = 5.448 Å, b = 12.508 Å and c = 15.196 Å (Krebs et al., Inorganic Chemistry 8, 436, 1969; COD 4343785). The relaxed volume is 2.0% larger. In the measured cell, the relaxed fractional coordinates put every atom within 0.17 Å of its measured place."], "notes_on_the_results": {"notes": ["Relaxed Re₂O₇: space group P2_12_12_1, 72 atoms in the primitive cell, 14.67 Å³ per atom, 6.09 g/cm³", "Neighbours: Re1 and Re2 have 6 O (3 at 1.68 to 1.75 and 3 at 2.09 to 2.15 Å) [ReO₆ octahedron, uneven bonds, angles 77 to 103°]. Re3 and Re4 have 4 O at 1.68 to 1.77 Å [ReO₄ tetrahedron]. O1, O2, O9, O10, O12 and O13 have 2 Re (1 at 1.75 to 1.77 and 1 at 2.09 to 2.15 Å) (147 to 154° apart). O3, O4, O5, O6, O7, O8, O11 and O14 have 1 Re at 1.68 to 1.69 Å. The shortest Re–Re distance is 3.71 Å.", "The strongest bonds, judged by their lengths, form layers, and the shortest contact between those is O–O at 2.99 Å.", "Formation energy: −1.581 eV per atom, from hcp Re (space group P6_3/mmc) and O₂ molecules.", "Magnetism: no moments.", "r²SCAN had relaxed the crystal to 14.70 Å³ per atom.", "Band gap (r²SCANh): 4.10 eV, direct, at Γ. On this structure r²SCAN's gap is 3.30 eV, and direct."]}, "run_times": {"this_calculation": ["The learned potential PET-MAD, first guess at the structure, which DFT may not use (72 atoms): 17 s on 4 vCPUs (Intel Xeon).", "r²SCAN single point, 2 runs (72 atoms): 43 s (12 k-points, spin-polarised) and 49 s (40 k-points) on 16 vCPUs (AMD EPYC).", "r²SCAN single point (72 atoms, 4 k-points): 22 s on 4 vCPUs (AMD EPYC).", "r²SCAN relaxation, 2 runs (72 atoms): 45 s (40 k-points, 2 steps) and 75 s (12 k-points, 9 steps) on 16 vCPUs (AMD EPYC).", "r²SCANh relaxation (72 atoms, 4 k-points, 8 steps): 2.5 min on 32 vCPUs (AMD EPYC).", "r²SCAN single point with band energies, 2 runs (72 atoms, 12 k-points): 30 s (bands at 4 k-points) and 54 s (bands at 39 k-points) on 16 vCPUs (AMD EPYC).", "r²SCANh single point with band energies (72 atoms, 6 k-points, bands at 1 k-point): 83 s on 32 vCPUs (AMD EPYC).", "Together these used 3.4 vCPU-hours."]}}